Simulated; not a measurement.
{"material": "amorphous SiO₂/largely crystalline HfO₂ with an oxide layer of 50% Ac and 50% Zr", "family": "dipole layers between amorphous silica and largely crystalline hafnia", "design": {"dopant": "Zr", "codopant": "Ac", "share": 50}, "added_cations_1e14_per_cm2": {"Ac": 3.63, "Zr": 3.63}, "method": "Learned potentials made this structure. NEP89 quenched the two films, and PET-MAD relaxed them, and then, with every mass set to 25 u, melted the middle of the stack at 5000 K, held it at 3200 K for 4.5 ps, cooled it to 1400 K in 9 ps and then to 100 K, and relaxed it. r²SCAN at 500 eV (PAW, Γ point, dipole correction) then relaxed it for up to 12 steps, towards 0.12 eV/Å. Atoms tagged 0 stayed where the potentials put them, and those tagged 2 moved as one body. The undoped stacks' and crystalline oxides' values were calculated beforehand in the DFT code, with the same PAW files. A threshold shift is the vacuum step of a blank, which is the same stack with a layer of HfO₂, less this stack's.", "check_against_measurements": "This method missed its check: for six elements, differences between mean shifts were 0.32 V off, where 0.25 was allowed and predicting no change gives 0.44. That supports a large change's direction, and not its size. The other quantities are unchecked. No measured shift was compared for Ac. No measured shift was compared for Zr.", "limits": "There is no silicon channel, gate metal or fixed charge, and the layer was put at the interface by hand. The potentials have no explicit long-range electrostatics. PET-MAD's energies favour large dipoles more than r²SCAN's do, so it probably exaggerates differences between layers. The slab's free faces can set its gap. The melt's height is fixed by an assumed volume for each oxide, which the added thickness mostly repeats.", "note": "This is one small glass. Its step scatters from glass to glass by 0.6 to 1.2 V, depending on the layer, so only the mean of many is a prediction. A state's shares are as the DFT code divides it among the atoms, and another division would give other shares.", "zero_of_the_shifts": "The blank only adds HfO₂ to HfO₂, which should shift nothing, yet its vacuum step lies 0.26 ± 0.05 V from that of the stack with no layer, for an unknown cause. So the zero of these shifts is unsure by about that much, and those from the blank were mostly more negative than the measured ones.", "threshold_shift_of_all_cells_V": {"mean": -0.488, "standard_error": 0.071, "cells": 126, "mean_from_the_stack_with_no_layer": -0.225}, "r2SCAN": {"vacuum_step_hafnia_less_silica_eV": -1.932, "slab_gap_eV": 3.664, "highest_filled_state_shares": {"O": 0.93, "Si": 0.01, "Hf": 0.01, "Zr": 0.01, "Ac": 0.04}, "lowest_empty_state_shares": {"O": 0.39, "Si": 0.0, "Hf": 0.6, "Zr": 0.0, "Ac": 0.0}, "threshold_shift_V": 0.292, "largest_force_left_eV_per_angstrom": 0.039, "dopants": {"Ac": {"effective_coordination_number": 4.62, "oxygen_bond_angstrom": 2.459, "share_of_its_oxygens_on_Si": 0.5, "share_of_its_oxygens_on_Hf": 0.44}, "Zr": {"effective_coordination_number": 5.42, "oxygen_bond_angstrom": 2.086, "share_of_its_oxygens_on_Si": 0.44, "share_of_its_oxygens_on_Hf": 0.38}}, "Si_O_Si_bridges": 41, "oxygens_on_one_Si": 14, "O_O_bonds": 0}, "HSE06_on_that_structure": {"vacuum_step_hafnia_less_silica_eV": -2.102, "slab_gap_eV": 4.636}, "structure_from_the_learned_potentials": {"cell_angstrom": [10.5, 10.5, 30.0], "elements": "O O Si O Si O Si O O O O Si O Si O O Si O O O O O O Si O O O O Si O O O Si Si Si O O Si O O Si O Si O O Si Si O O Si O Si Si O Si Si O O O O O O O O O O O Si O O Si Si O O Hf Hf O O O Hf Hf O O O O Hf Hf O Hf O Hf Hf O O O O O O O Hf Hf O O O O O O O O O Hf Hf O O O Hf Hf O O Hf O Hf O O O O Hf O Hf Hf O Hf Hf O O O O O Hf O Hf O O O Zr Ac Ac Ac O O Ac O Zr O Zr O Zr O O O O O O O O O", "tags": "0000110011101101010100000011000010000101101100111010111101000110010010101112212211121221222121112122111121111221121212222122211122211222121212211111111111111111111111", "positions_angstrom": [[2.664, 7.051, 7.689], [5.564, 3.476, 8.161], [6.219, 0.589, 7.191], [2.446, 10.055, 9.101], [6.604, 8.686, 16.171], [6.359, 0.304, 12.587], [6.163, 3.412, 6.66], [1.375, 8.033, 5.656], [2.676, 5.93, 15.093], [6.737, 6.7, 10.292], [0.009, 9.102, 14.44], [8.824, 4.387, 7.478], [5.103, 6.288, 12.441], [4.169, 2.856, 11.846], [7.292, 1.156, 8.303], [7.368, 9.827, 10.333], [5.41, 6.345, 6.167], [4.075, 7.052, 10.071], [6.736, 7.254, 5.857], [9.746, 0.132, 9.658], [0.376, 8.959, 7.908], [8.032, 5.595, 8.158], [9.531, 3.603, 8.719], [0.558, 3.048, 8.741], [3.46, 4.846, 8.739], [6.916, 9.828, 6.456], [7.722, 8.488, 12.628], [4.781, 3.472, 10.496], [0.179, 8.973, 6.31], [4.008, 6.889, 5.473], [3.392, 2.081, 8.761], [5.607, 4.732, 5.843], [1.409, 4.26, 11.498], [7.649, 8.38, 6.648], [3.836, 6.4, 8.616], [9.908, 4.815, 6.338], [5.872, 1.86, 6.194], [0.73, 0.012, 14.897], [5.21, 6.528, 7.765], [0.822, 8.582, 10.526], [6.947, 1.839, 12.41], [7.77, 8.082, 8.259], [5.368, 7.089, 11.074], [9.39, 6.87, 9.998], [9.162, 8.438, 6.011], [3.307, 0.58, 8.138], [7.97, 6.807, 9.229], [1.699, 9.767, 16.062], [5.604, 2.781, 12.684], [0.934, 4.253, 6.232], [5.41, 8.285, 15.147], [4.21, 3.451, 9.025], [8.072, 0.666, 9.739], [4.812, 1.728, 18.871], [0.615, 9.688, 9.302], [6.78, 9.456, 11.805], [0.987, 2.714, 5.611], [2.916, 3.916, 12.154], [1.383, 4.032, 7.762], [1.86, 5.415, 5.599], [4.829, 0.07, 7.887], [10.19, 7.192, 12.537], [7.73, 1.793, 10.911], [2.594, 0.757, 6.683], [7.766, 3.491, 6.679], [1.23, 5.822, 10.878], [0.278, 0.039, 5.803], [2.464, 6.873, 6.069], [5.342, 8.69, 11.51], [0.528, 1.597, 7.992], [0.136, 7.054, 11.027], [1.073, 1.298, 6.462], [4.766, 8.626, 18.86], [2.172, 1.902, 18.724], [7.097, 5.218, 16.438], [2.509, 8.715, 24.107], [1.039, 8.718, 22.713], [3.608, 1.37, 11.721], [9.01, 8.726, 22.506], [2.511, 1.713, 24.106], [8.977, 8.592, 20.398], [9.763, 10.499, 20.699], [10.2, 6.899, 20.849], [1.364, 10.467, 24.527], [7.35, 1.427, 19.101], [2.51, 5.211, 24.104], [10.427, 3.465, 22.991], [2.407, 10.299, 20.142], [7.764, 5.217, 24.091], [3.808, 6.964, 24.476], [5.173, 6.966, 23.001], [3.417, 1.682, 20.333], [3.807, 10.464, 24.482], [7.28, 9.068, 19.486], [10.183, 5.23, 18.799], [6.335, 3.327, 17.053], [9.01, 1.716, 22.509], [4.914, 3.542, 20.771], [1.042, 5.214, 22.708], [5.171, 10.466, 23.003], [3.61, 5.192, 20.446], [9.999, 2.13, 18.647], [10.21, 8.459, 18.773], [1.572, 0.583, 13.676], [3.756, 8.72, 22.521], [1.816, 3.923, 16.891], [7.694, 6.884, 20.553], [2.378, 3.465, 20.656], [8.612, 3.95, 15.978], [6.285, 8.717, 22.707], [5.174, 3.465, 23.0], [1.045, 3.511, 19.036], [2.37, 7.172, 20.393], [6.288, 1.714, 22.714], [10.2, 3.504, 20.816], [10.429, 6.966, 22.989], [3.597, 8.754, 20.48], [9.06, 6.969, 24.459], [6.617, 10.464, 24.525], [7.762, 8.717, 24.092], [9.013, 5.218, 22.506], [6.212, 7.046, 19.182], [1.363, 3.466, 24.527], [9.059, 10.468, 24.469], [3.76, 1.712, 22.52], [4.934, 10.474, 20.843], [0.901, 6.835, 19.051], [7.65, 3.515, 20.491], [7.765, 1.715, 24.096], [10.425, 10.468, 22.994], [3.808, 3.461, 24.476], [5.909, 10.452, 18.918], [8.926, 1.877, 20.335], [6.288, 5.217, 22.706], [6.618, 3.469, 24.522], [1.366, 6.963, 24.522], [4.929, 6.911, 20.869], [9.058, 3.467, 24.462], [8.797, 5.189, 20.314], [3.759, 5.212, 22.52], [6.177, 3.35, 19.04], [1.041, 1.717, 22.711], [6.619, 6.968, 24.52], [10.413, 6.584, 15.236], [8.876, 7.692, 14.092], [7.855, 1.612, 15.86], [2.793, 9.82, 12.1], [0.239, 4.167, 14.95], [7.999, 9.076, 15.456], [2.031, 7.163, 17.302], [0.791, 0.102, 18.136], [7.942, 2.125, 13.623], [1.518, 7.744, 15.304], [10.306, 1.064, 15.734], [4.513, 6.745, 14.298], [5.046, 5.479, 15.89], [3.188, 5.351, 17.002], [1.158, 3.202, 10.233], [7.348, 5.25, 18.621], [6.767, 7.39, 17.217], [2.964, 8.096, 13.845], [0.366, 4.064, 12.672], [7.606, 6.292, 14.801], [4.779, 5.327, 18.718], [2.252, 5.212, 18.931], [6.23, 10.1, 16.957]]}, "structure_after_r2SCAN": {"cell_angstrom": [10.5, 10.5, 30.0], "elements": "O O Si O Si O Si O O O O Si O Si O O Si O O O O O O Si O O O O Si O O O Si Si Si O O Si O O Si O Si O O Si Si O O Si O Si Si O Si Si O O O O O O O O O O O Si O O Si Si O O Hf Hf O O O Hf Hf O O O O Hf Hf O Hf O Hf Hf O O O O O O O Hf Hf O O O O O O O O O Hf Hf O O O Hf Hf O O Hf O Hf O O O O Hf O Hf Hf O Hf Hf O O O O O Hf O Hf O O O Zr Ac Ac Ac O O Ac O Zr O Zr O Zr O O O O O O O O O", "tags": "0000110011101101010100000011000010000101101100111010111101000110010010101112212211121221222121112122111121111221121212222122211122211222121212211111111111111111111111", "positions_angstrom": [[2.664, 7.051, 7.689], [5.564, 3.476, 8.161], [6.219, 0.589, 7.191], [2.446, 10.055, 9.101], [6.768, 8.618, 16.057], [6.447, 0.279, 12.583], [6.163, 3.412, 6.66], [1.375, 8.033, 5.656], [2.822, 5.832, 15.008], [6.798, 6.68, 10.276], [0.193, 9.009, 14.272], [8.824, 4.387, 7.478], [5.192, 6.164, 12.355], [4.229, 2.837, 11.806], [7.292, 1.156, 8.303], [7.376, 9.816, 10.3], [5.41, 6.345, 6.167], [4.115, 7.07, 10.058], [6.736, 7.254, 5.857], [9.766, 0.117, 9.657], [0.376, 8.959, 7.908], [8.032, 5.595, 8.158], [9.531, 3.603, 8.719], [0.558, 3.048, 8.741], [3.46, 4.846, 8.739], [6.916, 9.828, 6.456], [7.856, 8.478, 12.571], [4.817, 3.524, 10.48], [0.179, 8.973, 6.31], [4.008, 6.889, 5.473], [3.392, 2.081, 8.761], [5.607, 4.732, 5.843], [1.461, 4.24, 11.439], [7.649, 8.38, 6.648], [3.836, 6.4, 8.616], [9.908, 4.815, 6.338], [5.872, 1.86, 6.194], [0.886, -0.083, 14.771], [5.21, 6.528, 7.765], [0.87, 8.547, 10.492], [7.006, 1.827, 12.384], [7.77, 8.082, 8.259], [5.428, 7.051, 11.043], [9.459, 6.855, 9.924], [9.162, 8.438, 6.011], [3.307, 0.58, 8.138], [8.015, 6.808, 9.213], [1.883, 9.66, 15.903], [5.656, 2.76, 12.651], [0.934, 4.253, 6.232], [5.561, 8.228, 15.055], [4.21, 3.451, 9.025], [8.094, 0.65, 9.722], [5.053, 1.663, 18.777], [0.633, 9.676, 9.3], [6.861, 9.431, 11.797], [0.987, 2.714, 5.611], [2.942, 3.863, 12.131], [1.383, 4.032, 7.762], [1.86, 5.415, 5.599], [4.829, 0.07, 7.887], [10.27, 7.08, 12.454], [7.772, 1.781, 10.882], [2.594, 0.757, 6.683], [7.766, 3.491, 6.679], [1.318, 5.789, 10.771], [0.278, 0.039, 5.803], [2.464, 6.873, 6.069], [5.429, 8.63, 11.548], [0.528, 1.597, 7.992], [0.214, 7.006, 10.944], [1.073, 1.298, 6.462], [4.998, 8.575, 18.748], [2.432, 1.84, 18.605], [7.273, 5.153, 16.327], [2.75, 8.665, 23.983], [1.28, 8.668, 22.59], [3.72, 1.349, 11.595], [9.251, 8.676, 22.383], [2.752, 1.663, 23.983], [9.225, 8.542, 20.268], [10.008, 10.444, 20.59], [10.45, 6.845, 20.739], [1.605, 10.416, 24.404], [7.588, 1.366, 18.977], [2.751, 5.161, 23.981], [10.668, 3.414, 22.868], [2.651, 10.252, 20.061], [8.005, 5.167, 23.967], [4.049, 6.914, 24.353], [5.414, 6.916, 22.878], [3.651, 1.625, 20.213], [4.048, 10.414, 24.358], [7.524, 9.02, 19.37], [10.41, 5.177, 18.684], [6.482, 3.282, 16.969], [9.251, 1.666, 22.385], [5.164, 3.501, 20.671], [1.283, 5.164, 22.584], [5.412, 10.415, 22.88], [3.843, 5.148, 20.318], [10.245, 2.064, 18.531], [10.439, 8.397, 18.656], [1.693, 0.574, 13.579], [3.997, 8.669, 22.397], [1.993, 3.844, 16.824], [7.951, 6.837, 20.432], [2.629, 3.408, 20.534], [8.78, 3.898, 15.944], [6.526, 8.666, 22.584], [5.415, 3.414, 22.877], [1.296, 3.442, 18.89], [2.616, 7.125, 20.264], [6.529, 1.664, 22.591], [10.447, 3.444, 20.705], [10.67, 6.916, 22.866], [3.835, 8.703, 20.36], [9.302, 6.919, 24.336], [6.858, 10.413, 24.402], [8.004, 8.667, 23.969], [9.254, 5.167, 22.382], [6.451, 6.994, 19.072], [1.604, 3.416, 24.404], [9.3, 10.418, 24.346], [4.001, 1.662, 22.397], [5.189, 10.406, 20.741], [1.13, 6.774, 18.926], [7.907, 3.452, 20.37], [8.006, 1.664, 23.973], [10.666, 10.418, 22.87], [4.049, 3.411, 24.353], [6.145, 10.388, 18.807], [9.18, 1.822, 20.196], [6.529, 5.167, 22.583], [6.859, 3.419, 24.398], [1.607, 6.913, 24.399], [5.179, 6.869, 20.765], [9.299, 3.417, 24.338], [9.035, 5.133, 20.182], [4.0, 5.161, 22.397], [6.41, 3.286, 18.941], [1.282, 1.666, 22.588], [6.86, 6.917, 24.397], [10.542, 6.518, 15.164], [9.018, 7.61, 14.003], [8.011, 1.522, 15.801], [2.924, 9.776, 12.012], [0.387, 4.06, 14.842], [8.17, 8.999, 15.363], [2.224, 7.099, 17.191], [1.048, 0.028, 17.988], [8.023, 2.126, 13.572], [1.664, 7.649, 15.185], [10.464, 0.923, 15.675], [4.653, 6.681, 14.2], [5.204, 5.414, 15.789], [3.379, 5.275, 16.882], [1.198, 3.152, 10.209], [7.57, 5.198, 18.53], [6.953, 7.331, 17.108], [3.104, 7.977, 13.732], [0.365, 4.088, 12.56], [7.734, 6.211, 14.683], [5.006, 5.292, 18.621], [2.474, 5.158, 18.832], [6.406, 10.034, 16.855]]}, "run_times": ["melt and quench of 2 cells with the learned potential PET-MAD, 64 runs (166 atoms): 3,029 to 5,940 s each on 4 vCPUs (AMD EPYC, Intel Xeon).", "r²SCAN relaxation, 128 runs (166 atoms): 300 to 3,095 s each on 16 vCPUs (AMD EPYC, Intel Xeon).", "HSE06 single point, 4 runs (166 atoms): 790 to 1,558 s each on 16 vCPUs (AMD EPYC, Intel Xeon)."]}